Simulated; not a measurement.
{"formula": "K5CoO2S", "space_group": "P4/mmm", "property": "Bader charges", "method": {"name": "r²SCAN+rVV10, with Bader's analysis of the density", "program": "our DFT code", "known_error": "In our tests on over 100 crystals, our DFT code's and VASP's mean charges of an element differed by 0.01 e in the median, and by about 0.3 e at most, in perchlorates, where our DFT code's match a calculation with all the electrons."}, "notes": ["A Bader charge is not an oxidation state: in a salt it's usually smaller, and in an alloy it also counts how the atoms share the space.", "Our own script averages the atoms' charges, and gives any maximum of the density on a bond between two like atoms of a non-metal or metalloid to those atoms.", "The remaining notes are on the crystal's structure and ground state.", "Without a U, the gap in r²SCAN+rVV10 of a compound with moments on an open d shell can be several times too narrow.", "r²SCAN+rVV10 can choose the wrong magnetic order, or give one to a crystal that really has none."], "structure": {"cell": {"a": 5.201, "c": 8.632}, "sites": [["K", "1a", 0, 0, 0], ["K", "4i", 0, 0.5, 0.2563], ["Co", "1b", 0, 0, 0.5], ["O", "2g", 0, 0, 0.299], ["S", "1c", 0.5, 0.5, 0]], "relaxed_in": "r²SCAN+rVV10", "starting_structure": "a calculated one, made by putting other elements into a structure from the Materials Project or the Crystallography Open Database and relaxing it with the learned potential PET-OMat"}, "values": {"mean_charges_e": {"K": 0.78, "Co": 0.29, "O": -1.33, "S": -1.57}, "mean_basin_volumes_Å3": {"K": 22.4, "Co": 34.7, "O": 16.6, "S": 47.7}}, "ground_state": {"method": "r²SCAN+rVV10", "program": "our DFT code", "energy_above_hull_meV_per_atom": 1, "magnetic_order": "antiferromagnetic"}, "notes_on_the_results": {"notes": ["The basins leave out 3% of the cell, where the density is under 0.001 electrons per bohr³."]}, "run_times": {"this_property": ["Our DFT code, r²SCAN+rVV10 single point with Bader charges (18 atoms, 75 k-points, spin-polarised): 16 s on 16 vCPUs (AMD EPYC)."]}}